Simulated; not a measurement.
{"property": "binding energies and charge levels of a defect pair", "host": "4H-SiC", "formula": "SiC", "space_group": "P6_3mc", "defect": "an interstitial N next to an interstitial N", "symbol": "N_i–N_i", "method": "The defects' values and the gaps are calculated by DFT, and not measured. The main ones are the hybrid HSE06's, with r²SCAN's beside them where those were obtained. The program is the DFT code, a plane-wave PAW code, at 420 eV, with one mean-value k-point in each supercell. In every functional the cell is held at r²SCAN's lattice, and the host's sites and the distances between them are r²SCAN's. At each charge r²SCAN relaxed many starts in the small cell (sites, bonds made or broken, spins and random moves), and the best of those in the main cell. HSE06 then relaxed the best few at the charges that might be stable, with further starts where a carrier might settle on one atom. In the main cell the lowest states' energies add r²SCAN's change from that k-point to a 2×2×2 mesh. Charged cells have Kumagai and Oba's correction (Phys. Rev. B 89, 195205), by our own code, with the static permittivity. Band edges are the perfect crystal's in the same functional, a hybrid's from a coarse mesh plus r²SCAN's change to a fine one, and they aren't shifted to the measured gap. As a check of the size, r²SCAN's lowest structures were relaxed again in the large cell. There is no spin–orbit coupling, dispersion term or vibrational energy. Each run's spin is collinear and fixed. Open shells with no net spin were tried only on dangling bonds in a covalent crystal, or where some moments had turned over by themselves. Holes on separate anions were mostly tried only with parallel spins, so their net spin is undecided.", "known_error": "Against 60 measured levels of pairs, most of them in Si and none a deep one in an oxide, this method's HSE06 missed by 0.09 eV on average and by at most 0.42, so close levels or spins may be in the wrong order, and 14 of the 60 came out metastable or at or beyond a band's edge. Against 18 measured binding energies HSE06 missed by 0.21 eV on average and by at most 0.74, nearly always binding too strongly. Other functionals' values weren't checked against measurements. Levels in wide-gap oxides and nitrides are probably less sure, since they move with the share of exact exchange. The large cell moved about 95% of r²SCAN's levels and bindings by 0.09 eV or less, though it tends to move a layered host's further. Searching 61 defects again, with three times the random moves, found a lower state in HSE06 for 5 of them, by 0.2 to 0.5 eV, and at 7 of 183 stable charges.", "definitions": "The two parts are nearest neighbours of their kinds of site, and an interstitial lies beside its partner or on an atom beside it. A binding energy is the separate parts' energy less the pair's, so it's positive where they attract. At a fixed charge the parts share it in the cheapest way that their counted states allow, which may leave a hole (h⁺) or an electron (e⁻) to the crystal. At a given Fermi level each has its own stable charge, and electrons come and go at that level. A neutral defect is the lowest of its neutral state and its charged ones with their carriers given to the crystal, at the band's edge or self-trapped. Each charge has the lowest sites, shape and spin that were found for it, so a level may join states on unlike sites. Levels are thermodynamic. Stable charges, structures and unlabelled values are HSE06's. A level at or just beyond an edge is of a localised state, and may lie inside the real gap, above all where HSE06's is too narrow. Another functional's values are for the same charges, from its own valence band, and may lie outside its own gap. They're left out where no such state was obtained in it, or its lowest isn't counted. A state isn't counted if a carrier has over 30% of its weight spread on the far half of the atoms, so shallow, hydrogen-like levels are missing, and such a donor or acceptor shows as charged across the gap. Nor is one in which the host breaks down at an extreme charge, by joining its anions with more holes than the parts bring or by further atoms leaving their sites, though most that have a milder charge's shape do count, as do most pairs with v_O at +2. Such states weren't searched in full. A state's energy is its cell's less the perfect cell's, with its electrons exchanged at the valence band's top and no reservoir for its atoms. Its nearest atoms are in Å from its middle. An atom's moment is the spin in its share of the cell, which can be a neighbour's dangling bond's. A small v is a vacancy.", "notes_with_values_in_HSE06_unless_they_name_another_method": ["Some of these results are doubtful; see the notes after them."], "band_gap_eV": {"HSE06": 3.14, "r2SCAN": 2.6}, "binding_energies": {"at_fixed_charge": [{"reaction": "N_i(+1) + N_i(+1) → N_i–N_i(+2)", "binding_eV": {"HSE06": 3.78, "r2SCAN": 3.47, "r2SCAN_in_the_large_cell": 3.54}}, {"reaction": "N_i(0) + N_i(0) → N_i–N_i(0)", "binding_eV": {"HSE06": 2.42, "r2SCAN": 2.13, "r2SCAN_in_the_large_cell": 2.07}}, {"reaction": "N_i(-1) + N_i(-1) → N_i–N_i(-2)", "binding_eV": {"HSE06": 0.96, "r2SCAN": 0.94, "r2SCAN_in_the_large_cell": 0.85}}], "by_fermi_level_in_HSE06": [{"fermi_level": "the valence band's top", "reaction": "N_i(+2) + N_i(+2) + 2 e⁻ → N_i–N_i(+2)", "binding_eV": {"HSE06": 3.55}}, {"fermi_level": "mid-gap", "reaction": "N_i(0) + N_i(0) → N_i–N_i(+2) + 2 e⁻", "binding_eV": {"HSE06": 2.57}}, {"fermi_level": "the conduction band's bottom", "reaction": "N_i(-1) + N_i(-1) → N_i–N_i(-2)", "binding_eV": {"HSE06": 0.96}}], "between_neutral_defects_in_HSE06": {"binding_eV": {"HSE06": 2.42}, "with_their_carriers_in_the_crystal": []}}, "stable_charges_in_HSE06": [2, 0, -2], "charge_transition_levels": [{"transition": "(+2/0)", "above_valence_band_eV": {"HSE06": 1.64, "r2SCAN": 1.25, "r2SCAN_in_the_large_cell": 1.29}, "below_conduction_band_in_HSE06_eV": 1.5}, {"transition": "(0/-2)", "above_valence_band_eV": {"HSE06": 2.78, "r2SCAN": 2.31, "r2SCAN_in_the_large_cell": 2.29}, "below_conduction_band_in_HSE06_eV": 0.36}], "levels_of_metastable_charges_between": [{"transition": "(+2/+1)", "above_valence_band_eV": {"HSE06": 2.06, "r2SCAN": 1.55}, "below_conduction_band_in_HSE06_eV": 1.08}, {"transition": "(+1/0)", "above_valence_band_eV": {"HSE06": 1.23, "r2SCAN": 0.94}, "below_conduction_band_in_HSE06_eV": 1.91}, {"transition": "(-1/-2)", "above_valence_band_eV": {"HSE06": 2.18, "r2SCAN": 1.86}, "below_conduction_band_in_HSE06_eV": 0.96}], "parts_alone": {"N_i": {"stable_charges_in_HSE06": [2, 1, 0, -1], "charge_transition_levels": [{"transition": "(+2/+1)", "above_valence_band_eV": {"HSE06": 0.12, "r2SCAN": -0.16, "r2SCAN_in_the_large_cell": -0.16}, "below_conduction_band_in_HSE06_eV": 3.02}, {"transition": "(+1/0)", "above_valence_band_eV": {"HSE06": 0.96, "r2SCAN": 0.57, "r2SCAN_in_the_large_cell": 0.55}, "below_conduction_band_in_HSE06_eV": 2.18}, {"transition": "(0/-1)", "above_valence_band_eV": {"HSE06": 2.05, "r2SCAN": 1.71, "r2SCAN_in_the_large_cell": 1.68}, "below_conduction_band_in_HSE06_eV": 1.09}]}}, "states": [{"method": "HSE06, with r²SCAN's change to the finer mesh in its energy", "charge": 2, "stable_for_fermi_levels_eV": [0.0, 1.64], "net_spin_μB": 0, "structure": "One C lies between the sites, with 1 C at 1.34 Å, 1 N at 1.39 Å and 1 Si at 1.72 Å. One N lies 0.38 Å from a 4-fold site of C, with 1 C at 1.39 Å and 3 Si at 1.86 to 1.94 Å. One N lies 0.60 Å from a 4-fold site of C, with 1 C at 1.42 Å and 3 Si at 1.84 to 1.88 Å. Of the host's other atoms, these have drawn apart: Si–C from 1.88 to 2.68 Å and C–Si from 1.88 to 2.66 Å.", "energy_eV": {"HSE06": -765.129}, "of_which_Kumagai_Oba_correction_eV": 0.868, "nearest_atoms": ["C 0.00 0.14 -0.27", "N 0.01 1.30 -1.05", "N -0.01 -1.44 1.32", "C 0.00 -0.05 1.05", "Si -0.01 -1.56 -0.55", "Si 1.59 -1.90 2.11", "Si -1.60 -1.91 2.11", "Si -1.60 1.96 -0.39", "Si 1.61 1.98 -0.39", "Si 0.00 0.97 -2.96"], "next_state_found": {"method": "HSE06, with r²SCAN's change to the finer mesh in its energy", "higher_by_eV": {"HSE06": 0.06}, "net_spin_μB": 0, "structure": "One N lies 0.96 Å from a 4-fold site of Si, with 2 C at 1.29 to 1.40 Å and 1 Si at 1.69 Å. One N lies 0.60 Å from a 4-fold site of C, with 1 C at 1.39 Å and 3 Si at 1.86 to 1.88 Å. Those two atoms are 2.16 Å apart. Of the host's other atoms, these have drawn apart: Si–C from 1.88 to 2.67 Å, Si–C from 1.89 to 2.83 Å and C–Si from 1.88 to 2.65 Å."}}, {"method": "HSE06, with r²SCAN's change to the finer mesh in its energy", "charge": 1, "stable_for_fermi_levels_eV": null, "net_spin_μB": 1, "structure": "One N lies 0.77 Å from a 4-fold site of C, with 1 C at 1.38 Å and 2 Si at 1.67 to 1.73 Å. One N lies between the sites, with 2 C at 1.41 to 1.43 Å and 1 Si at 1.67 Å. Those two atoms are 2.14 Å apart. Of the host's other atoms, these have drawn apart: Si–C from 1.89 to 2.88 Å and Si–C from 1.89 to 2.77 Å. Its largest moments, in μB, are 0.21 on N, 0.17 on N and 0.16 on C.", "energy_eV": {"HSE06": -763.068}, "of_which_Kumagai_Oba_correction_eV": 0.277}, {"method": "HSE06, with r²SCAN's change to the finer mesh in its energy", "charge": 0, "stable_for_fermi_levels_eV": [1.64, 2.78], "net_spin_μB": 0, "structure": "One N lies 0.81 Å from a 4-fold site of C, with 1 C at 1.43 Å and 2 Si at 1.65 to 1.70 Å. One N lies between the sites, with 2 C at 1.45 to 1.51 Å and 1 Si at 1.65 Å. Those two atoms are 2.16 Å apart. Of the host's other atoms, these have drawn apart: Si–C from 1.89 to 2.86 Å and Si–C from 1.89 to 2.73 Å.", "energy_eV": {"HSE06": -761.841}, "of_which_Kumagai_Oba_correction_eV": 0, "nearest_atoms": ["N 0.25 -1.04 0.17", "N -0.25 1.04 -0.17", "C 0.71 0.00 -0.70", "C -0.81 2.30 -0.60", "Si 0.55 -2.65 0.36", "Si -1.14 -0.14 0.58", "Si 0.65 3.08 0.19", "Si 2.25 0.48 0.18", "C 0.58 -2.51 2.22", "Si 0.58 -0.66 2.70", "Si -0.94 2.18 -2.43"]}, {"method": "HSE06, with r²SCAN's change to the finer mesh in its energy", "charge": -1, "stable_for_fermi_levels_eV": null, "net_spin_μB": 1, "structure": "One N lies 0.72 Å from a 4-fold site of C, with 1 C at 1.40 Å and 2 Si at 1.68 to 1.77 Å. One N lies between the sites, with 1 C at 1.38 Å and 3 Si at 1.79 to 2.01 Å. Those two atoms are 2.17 Å apart. Of the host's other atoms, these have drawn apart: Si–C from 1.88 to 2.74 Å. Its largest moments, in μB, are 0.36 on N and 0.11 on C.", "energy_eV": {"HSE06": -758.462}, "of_which_Kumagai_Oba_correction_eV": 0.053}, {"method": "HSE06, with r²SCAN's change to the finer mesh in its energy", "charge": -2, "stable_for_fermi_levels_eV": [2.78, 3.14], "net_spin_μB": 0, "structure": "One N lies 0.70 Å from a 4-fold site of C, with 1 C at 1.43 Å and 2 Si at 1.68 to 1.75 Å. One N lies between the sites, with 1 C at 1.43 Å and 3 Si at 1.81 to 1.85 Å. Those two atoms are 2.21 Å apart. Of the host's other atoms, these have drawn apart: Si–C from 1.88 to 2.74 Å.", "energy_eV": {"HSE06": -756.28}, "of_which_Kumagai_Oba_correction_eV": 0.436, "nearest_atoms": ["N -0.01 -1.05 0.36", "N 0.01 1.05 -0.36", "C 0.01 0.29 0.86", "Si 0.00 -2.42 1.32", "Si 0.01 -0.50 -1.30", "Si -1.39 2.04 -1.04", "Si 1.41 2.04 -1.04", "C 1.65 0.32 -1.92", "C -1.63 0.33 -1.93", "C -1.64 2.36 0.85", "C 1.66 2.37 0.85", "C 0.01 3.10 -1.80", "Si -1.65 0.64 1.52", "Si 1.68 0.64 1.52", "C 0.01 -2.33 -1.87"]}], "search": {"charges_tried": [-4, -3, -2, -1, 0, 1, 2, 3, 4], "r2SCAN_relaxations_in_the_small_cell": 589, "r2SCAN_relaxations_in_the_main_cell": 50, "HSE06_relaxations": 10}, "host_crystal": {"lattice": "relaxed in r²SCAN", "primitive_cell_Å": ["3.0775 0.0000 0.0000", "-1.5388 2.6652 0.0000", "0.0000 0.0000 10.0765"], "atoms_Å": ["Si 0.0000 0.0000 10.0762", "Si 0.0000 0.0000 5.0380", "Si 0.0000 1.7768 2.5194", "Si 1.5388 0.8884 7.5577", "C 0.0000 0.0000 1.8885", "C 0.0000 0.0000 6.9268", "C 0.0000 1.7768 4.4143", "C 1.5388 0.8884 9.4526"], "static_permittivity_in_r2SCAN_xx_yy_zz": [9.7, 9.7, 10.4], "supercells": {"small": {"atoms": 96, "nearest_image_Å": 10.7}, "main": {"atoms": 160, "nearest_image_Å": 12.3, "matrix": [[0, 4, 0], [2, -1, -1], [-5, -2, 0]], "k_point": [0.188, 0.145, 0.25]}, "large": {"atoms": 320, "nearest_image_Å": 15.9}}}, "notes_on_the_results": {"notes_with_values_in_HSE06_unless_they_name_another_method": ["N_i–N_i(+2) has more of the host's atoms off their sites than at -2, so its further carriers may be held by the rearranged host as much as by the defect.", "In r²SCAN, at some Fermi levels, the atoms of N_i are lower as another defect of charge +3, which isn't counted. There: One N lies on a 4-fold site of C, with 4 Si at 1.82 to 1.93 Å. One C lies 0.66 Å from a 4-fold site of C, with 1 C at 1.26 Å and 2 Si at 1.88 Å. Those two atoms are 3.87 Å apart. Of the host's other atoms, these have drawn apart: Si–C from 1.88 to 2.61 Å and Si–C from 1.88 to 2.61 Å."]}, "run_times": ["search of many r²SCAN relaxations, four at a time, in the small cell, 11 runs (97 to 98 atoms): 674 to 1,687 s each on 16 vCPUs (AMD EPYC, Intel Xeon).", "r²SCAN relaxation, in the main cell, 51 runs: 28 to 149 s each on 8 vCPUs (AMD EPYC, Intel Xeon).", "HSE06 band edges, in the primitive cell (8 atoms): 8 s on 32 vCPUs (AMD EPYC).", "r²SCAN band edges, in the primitive cell, 2 runs (8 atoms): 6 to 10 s each on 32 vCPUs (AMD EPYC).", "HSE06 relaxation, in the main cell, 11 runs: 5 to 11 s each on one H100.", "r²SCAN single point, in the main cell on 2×2×2 k-points, 22 runs: 26 to 127 s each on 16 vCPUs (AMD EPYC, Intel Xeon).", "r²SCAN single point, in the main cell, 7 runs: 18 to 41 s each on 8 vCPUs (AMD EPYC).", "r²SCAN relaxation, in the large cell: 31 s on 32 vCPUs (AMD EPYC).", "r²SCAN relaxation, in the large cell, 3 runs: 5 s each on one H100."]}